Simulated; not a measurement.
{"formula": "SiAsTe3", "space_group": "R-3", "property": "point defect", "of": {"defect": "I on Te's site"}, "method": {"name": "HSE06 supercell at one k-point, with the atoms held where r²SCAN+rVV10 left them after a search in PBEsol, and corrected for its size", "program": "VASP 6.6.1, with our DFT code for the band gap and the permittivities, and pydefect 0.10.1 for the correction", "known_error": "Twenty donors' levels were 0.13 eV from measured ones on average, but the eight deeper than 0.1 eV were 0.3 off and the worst 1.2."}, "notes": ["Charges from +1 to −1 were calculated, in a supercell of 50 atoms whose images lie 10.7 Å apart. There, at one mean-value k-point, away from Γ, VASP relaxed twelve defect structures with PBEsol, and then, with r²SCAN+rVV10, the best at each charge that the defect held. A relaxation stops, often at its first step in the second functional, once it is predicted to gain under 4 meV more in the first or 8 meV in the second, and that gain is counted. One that runs out of steps may have up to 50 meV left. The size correction (after Kumagai and Oba) uses a static permittivity of 12 to 66 by axis.", "Only the nearest neighbours are listed, so longer bonds may be left out.", "The remaining notes are on the crystal's structure and ground state.", "Without spin–orbit coupling, a narrow gap in r²SCAN+rVV10 of a compound of Sb, Te, Hg or Tl can be too wide as well as too narrow.", "With spin–orbit coupling a gap in r²SCAN+rVV10 is usually too narrow, so it needn't be nearer the real one than the gap without."], "caution": "Some of these results are doubtful; see the notes after them.", "structure": {"cell": {"a": 6.964, "c": 21.235}, "sites": [["Si", "6c", 0, 0, 0.0537], ["As", "6c", 0, 0, 0.3317], ["Te", "18f", 0.0026, 0.3488, 0.9127]], "relaxed_in": "r²SCAN+rVV10", "starting_structure": "a guess, made by putting other elements into another crystal's structure, and relaxing or resizing it with learned potentials"}, "values": {"host_band_gap_eV": 1.03, "stable_charges": [1, -1], "further_charges_may_be_stable": true, "transition_levels": [{"charges": "+1/-1", "above_valence_band_eV": 1.0, "below_conduction_band_eV": 0.03}]}, "ground_state": {"method": "r²SCAN+rVV10", "program": "our DFT code", "energy_above_hull_meV_per_atom": 2, "magnetic_order": "none"}, "notes_on_the_results": {"notes": ["VASP then ran HSE06 on three of the defect's structures and on the perfect cell, with the atoms held. Those are the states that were stable in r²SCAN or might become so, and the hybrid hasn't tested any other charge. The valence-band top is the perfect cell's highest level, moved by r²SCAN's step from its k-point to the true top, and the gap of 1.0 eV is HSE06's by our DFT code. These values leave out spin–orbit coupling, which narrows the ground state's gap by 0.11 eV.", "As the Fermi level rises through the gap, the defect's charge goes from +1 to −1. (+1/−1) lies 1.00 eV above the valence-band top and 0.03 eV below the conduction-band bottom. It takes more than one electron at once, but there the charge 0 lies 0.02 eV higher by a hydrogen-like estimate, so near that a negative U isn't shown.", "Counting from the valence-band top, the study from r²SCAN+rVV10's energies, in the same gap, has (+1/−1) at 1.00 eV.", "At a charge of +1, it has 1 Si at 2.53 Å, where Te had 1 Si at 2.52 Å and 2 As at 2.90 to 2.97 Å (of which 2 As are now 3.33 to 3.40 Å away). At a charge of −1, it has 1 Si at 2.90 Å and 2 As at 2.95 to 3.16 Å, where Te had 1 Si at 2.52 Å and 2 As at 2.90 to 2.97 Å, and lies 0.5 Å off the site, and 2 Si atoms have moved 0.8 to 0.9 Å off their sites.", "At a charge of −1 at least one starting structure didn't settle, or rearranged the whole cell, and is left out.", "The level (+1/−1) lies so near the conduction-band bottom that the charge −1 may not be stable."]}, "run_times": {"this_property": ["Our DFT code, r²SCAN single point, 2 runs (10 atoms): 8 s (50 k-points) and 16 s (162 k-points) on 4 vCPUs (AMD EPYC).", "Our DFT code, r²SCAN single point with band energies, 2 runs (10 atoms, 98 k-points): 9 s (bands at 89 k-points) and 10 s (bands at 67 k-points) on 16 vCPUs (AMD EPYC).", "Our DFT code, r²SCAN single point with band energies, 3 runs (10 atoms): from 6 s (81 k-points, bands at 4 k-points) to 18 s (98 k-points, bands at 45 k-points) on 4 vCPUs (AMD EPYC), summing to 37 s.", "Our DFT code, HSE06 single point with band energies (10 atoms, 4×4×4 k-mesh, bands at 2 k-points): 3.4 min on 16 vCPUs (Intel Xeon).", "Our DFT code, r²SCAN DFPT Γ-point phonons, permittivity and Born charges with their ground state (10 atoms, 98 k-points, further k-points of its own for the field's response): 1.9 min on 16 vCPUs (AMD EPYC).", "pydefect, finite-size charge corrections, 18 runs: 3 to 5 s each on 4 vCPUs (AMD EPYC), summing to 65 s.", "Its runs, timed or not, include those on the perfect crystal, and the semilocal search for the defect's structures."]}}